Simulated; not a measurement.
{"formula": "NiPt6In", "space_group": "P4/mmm", "property": "magnetic ground state among collinear orders", "method": {"name": "r²SCAN", "program": "dft", "known_error": "On metals of V to Ni other than oxides and halides in our tests, it told rightly whether a magnet has a net moment or is an antiferromagnet in 82 of 96, made strong magnets' net moments 14% too large on average, and gave moments to 13 of 22 that have no magnetic order. Its competing phases and elements may have used any of our builds. Put on one zero, their energies agreed within 0.13 meV per atom in nine of ten, but about one magnetic run in fifty ended in another state."}, "notes": ["The moments are spins alone, and a site's is that within a sphere whose radius is about 0.4 of its atom's shortest bond.", "A label such as Pt3 counts that element's sites, in the structure's order.", "The values with spin–orbit coupling rest on a further run, with no atom moved and the spins started along c. All the others leave it out.", "Plain r²SCAN's moments in the antiferromagnetic metals that we tested were about right where the measured ones are large, but 1 to 2 μB too high where those are about 2 μB or less. Plain r²SCAN also gives moments, small or large, to many metals that have no magnetic order."], "caution": "Some of these results are doubtful; see the notes after them.", "structure": {"cell": {"a": 3.945, "c": 7.862}, "sites": [["Ni", "1a", 0, 0, 0], ["Pt", "1c", 0.5, 0.5, 0], ["Pt", "1d", 0.5, 0.5, 0.5], ["Pt", "4i", 0, 0.5, 0.2379], ["In", "1b", 0, 0, 0.5]], "relaxed_in": "r²SCAN", "starting_structure": "a calculated one from the Alexandria database"}, "values": {"magnetic_order": "antiferromagnetic", "kind_of_order_is_decided_in_this_method": false, "net_moment_μB_per_formula_unit": 0.0, "site_moments_μB": {"Ni": [1.2, -1.2], "Pt3": [0.06, -0.06, 0.03, -0.03, 0.0]}, "with_spin_orbit": {"sizes_of_spin_moments_μB": {"Ni": 1.15}}, "without_it_on_the_same_k_points": {"sizes_of_spin_moments_μB": {"Ni": 1.2}}, "list_of_orders_from_another_structure_or_filling": [{"order": "the ground state's order (spins opposed in 3/4 of the Ni–Ni pairs at 3.94 Å and half at 7.88 Å)", "energy_meV_per_magnetic_atom": -78}, {"order": "spins opposed in all of the Ni–Ni pairs at 3.94 Å and all at 7.88 Å", "energy_meV_per_magnetic_atom": -48}, {"order": "spins opposed in all of the Ni–Ni pairs at 3.94 Å and half at 7.88 Å", "energy_meV_per_magnetic_atom": -43}, {"order": "spins opposed in half of the Ni–Ni pairs at 3.94 Å and none at 7.88 Å", "energy_meV_per_magnetic_atom": -39}, {"order": "parallel spins", "energy_meV_per_magnetic_atom": 0}]}, "ground_state": {"method": "r²SCAN", "program": "dft", "energy_above_hull_meV_per_atom": 29}, "notes_on_the_results": {"notes": ["By their coarse meshes of k-points, the list's energies can be several meV off.", "The magnetic order is undecided, since the lowest states are too close to rank with confidence. One of them has a net moment of 2.1 μB per formula unit, and the values are for another. Spins are opposed in 3/4 of the Ni–Ni pairs at 3.95 Å and in half at 5.58 Å.", "This is the lowest state found from ten collinear starts. The list's distances and energies, per Ni, are from rougher runs with fewer k-points, on the structure to which parallel spins first relaxed. With the two compared states relaxed and with the full k-points, this state lies 1.4 meV per Ni below parallel spins. The list leaves out further states, from −38 up.", "Parallel spins gain 78 meV per Ni by a distortion that changes the crystal's symmetry, to which an opposed order led, and the comparison allows for that.", "In its magnetic order, a distortion strains the crystal by up to 0.3% and shifts atoms by up to 0.02 Å, which is averaged out in the structure that is given.", "The list is from before parallel spins gained 78 meV per Ni, so its differences hold much of that gain, and aren't couplings of the spins."]}}